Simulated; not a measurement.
{"formula": "ScAsS3", "space_group": "Pnma", "property": "point defect", "of": {"defect": "Ni on Sc's site"}, "method": {"name": "r²SCAN+rVV10 supercell at one k-point, searched from several starting structures in PBEsol, corrected for its size, and set against HSE06's band edges", "program": "VASP 6.6.1, with our DFT code for the band edges and the permittivity, and pydefect 0.10.1 for the correction", "known_error": "Twenty-nine levels of Ti to Cu, nearly all in tetrahedral semiconductors, were 0.2 eV from measured ones on average, but both in gaps of over 3.5 eV were 0.8 too high; formation energies were 0.5 eV off for Schottky and Frenkel pairs, nearly all in halides, and a like calculation of neutral oxygen vacancies was 0.8 eV off."}, "notes": ["Charges from +1 to −3 were calculated, in a supercell of 60 atoms whose images lie 9.5 Å apart. There, at one mean-value k-point, away from Γ, VASP relaxed 29 defect structures with PBEsol, and then, with r²SCAN+rVV10, the best at each charge that the defect held. A relaxation stops, often at its first step in the second functional, once it is predicted to gain under 4 meV more in the first or 8 meV in the second, and that gain is counted. One that runs out of steps may have up to 50 meV left. The size correction (after Kumagai and Oba) uses a static permittivity of 14 to 21 by axis.", "Where Ni has a partly filled d or f shell, its levels are less sure, since r²SCAN misplaces such a shell.", "Only the nearest neighbours are listed, so longer bonds may be left out."], "caution": "Some of these results are doubtful; see the notes after them.", "structure": {"cell": {"a": 9.532, "b": 3.614, "c": 12.889}, "sites": [["Sc", "4c", 0.1503, 0.25, 0.0364], ["As", "4c", 0.0607, 0.25, 0.639], ["S", "4c", 0.1624, 0.25, 0.478], ["S", "4c", 0.304, 0.25, 0.2062], ["S", "4c", 0.4926, 0.25, 0.6183]], "relaxed_in": "r²SCAN+rVV10", "starting_structure": "a calculated one from the Alexandria database"}, "values": {"host_band_gap_eV": 1.59, "stable_charges": [1, 0, -1], "transition_levels": [{"charges": "+1/0", "above_valence_band_eV": 0.63, "below_conduction_band_eV": 0.96}, {"charges": "0/-1", "above_valence_band_eV": 1.01, "below_conduction_band_eV": 0.58}], "formation_energy_with_fermi_level_at_valence_band_top_eV": {"+1": 0.23, "0": 0.87, "-1": 1.87, "-2": 3.93, "-3": 5.88}, "formation_energy_with_fermi_level_in_mid_gap_eV": 0.87, "growth_for_these_energies": {"favours_the_defect": "most", "chemical_potentials_from_elements_at_0_K_eV": {"Ni": -0.96, "Sc": -5.22}, "in_equilibrium_with": ["the phases into which the crystal would decompose, in its place", "solid As₂S₃ from the Materials Project", "solid Sc₂S₃ from the Materials Project", "solid As₄S₄ from the Materials Project", "solid NiS₂ from the Materials Project"]}, "unpaired_electrons": {"+1": 0, "0": 1, "-1": 2}, "capture_of_a_carrier": {"charge_before": 1, "captures": "electron", "zero_phonon_line_eV": 0.96, "relaxation_energy_eV": 0.51, "mean_phonon_energy_meV": 30, "huang_rhys_factor": 17.2, "classical_barrier_to_nonradiative_capture_eV": 0.1, "emission_peak_if_radiative_eV": 0.45, "emission_width_at_300_K_eV": 0.4}}, "ground_state": {"method": "r²SCAN+rVV10", "program": "our DFT code", "energy_above_hull_meV_per_atom": 48, "magnetic_order": "none"}, "notes_on_the_results": {"notes": ["Aligned by the mean electrostatic potential, HSE06's valence-band top lies 0.30 eV below r²SCAN+rVV10's, and its conduction-band bottom 0.26 eV above r²SCAN+rVV10's, whose gap is 1.03 eV with the supercell's settings. Unless it is said below, a deep level stays put while those edges move, so its depth changes by that edge's shift.", "At a charge of −1, with two unpaired electrons and 78% of the atoms' spin on one Ni, it has 6 S at 2.37 to 2.73 Å, where Sc had 6 S at 2.50 to 2.65 Å. At a charge of 0, with one unpaired electron and 73% of the atoms' spin on one Ni, it has 5 S at 2.25 to 2.36 Å, where Sc had 6 S at 2.50 to 2.65 Å (of which 1 S is now 3.08 Å away), and lies 0.3 Å off the site. At a charge of +1, it has 6 S at 2.26 to 2.41 Å, where Sc had 6 S at 2.50 to 2.65 Å.", "These energies put the crystal 48 meV per atom above its competing phases of other formulas, so it is taken as level with them, which narrows the chemical potentials' range or fixes them.", "At a charge of +1 the defect can capture an electron from the conduction-band bottom, which frees 0.96 eV. The atoms then move, by 5.6 amu^½ Å in mass-weighted distance, and give 0.51 eV to phonons, so the emission peaks at 0.45 eV. Of that relaxation, 0.12 eV is the correction for the cell's size, mostly for the ions' polarisation beyond it. The motion and its forces are only those within the cell. By the forces that set off that motion, the phonons' mean energy is 30 meV, and so the Huang–Rhys factor is 17. That makes the band 0.29 eV wide at half its height in the cold, and 0.40 eV at 300 K. The two states' parabolas cross 0.10 eV up, which is the classical barrier to capture without light. Any error in HSE06's gap passes into these energies. Stiff modes rule the phonons' mean energy, so the Huang–Rhys factor is a lower bound. This isn't the light of a transition within Ni's own d or f shells, which wasn't calculated. In our tests in GaN, this method's emission peaks were 0.15 to 0.9 eV too low.", "The remaining notes are on the crystal's structure and ground state.", "At its size, the gap in r²SCAN+rVV10 is typically 20 to 40% too narrow, by our tests, and can be under half the real one."]}, "run_times": {"this_property": ["Our DFT code, r²SCAN single point, 2 runs (20 atoms): 14 s (20 k-points) and 29 s (84 k-points) on 4 vCPUs (AMD EPYC).", "Our DFT code, r²SCAN single point with band energies (20 atoms, 20 k-points, bands at 66 k-points): 11 s on 16 vCPUs (AMD EPYC).", "Our DFT code, r²SCAN single point with band energies, 5 runs (20 atoms): from 13 s (20 k-points, bands at 5 k-points) to 19 s (20 k-points, bands at 14 k-points) on 4 vCPUs (AMD EPYC), summing to 83 s.", "Our DFT code, HSE06 single point with band energies (20 atoms, 48 k-points, bands at 2 k-points): 2.0 min on 32 vCPUs (AMD EPYC).", "Our DFT code, r²SCAN DFPT Γ-point phonons, permittivity and Born charges with their ground state (20 atoms, 60 k-points, further k-points of its own for the field's response): 2.6 min on 16 vCPUs (AMD EPYC).", "pydefect, finite-size charge corrections, 31 runs: 2 to 4 s each on 4 vCPUs, summing to 74 s.", "Its runs, timed or not, include those on the perfect crystal, and any on an element, but not those behind its hull of competing phases."]}}